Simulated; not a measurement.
{"formula": "Ba4PtAu", "space_group": "P4/mmm", "property": "orbital make-up of the electronic states", "method": {"name": "r²SCAN, with Löwdin's projections of the states", "program": "our DFT code", "known_error": "In our tests on 61 crystals, our DFT code and VASP agreed within 0.05 eV on a centre and 1 point on a share nine times in ten, but another choice of orbitals often changes a share by 10 to 60% of itself, and typically moves a centre by 0.1 eV, or by 0.3 for an early metal's d and 0.7 for a metal's p."}, "notes": ["Our DFT code projects the states on free atoms' orbitals, made orthogonal by Löwdin's method, and our own script averages over energy, so counts and shares are approximate.", "A shell's centre is the mean energy of the middle 80% of its filled states, over all its element's atoms, and its marks are the means around their 10% and 90% points. Its count includes its share of the bonds, so a formally empty shell has one too.", "Energies are from the Fermi level, and states are counted down to −12 eV, or −17 for Ba 5p. A shell may have gaps between its marks, so its centre is a mean and needn't be a level. Weight in a distant band can pull a mark far out, and the centre too.", "Densities of states are of both spins, and are converged to about 5%, except beside narrow peaks and in dips. Those at the Fermi level are averaged over about 0.1 eV, so beside a steep edge they take in its tail.", "The rest of the states lies in shells that aren't named, such as most elements' outer s, or in no orbital, as between the atoms. Most metals' empty p shells aren't projected on, so their neighbours' counts and shares take in part of that weight.", "The empty d shell of Ba is projected on for the shares, and not for the counts.", "The d shell of Ba is wide enough to take in part of the neighbours' states, so its weight at the Fermi level can be too high.", "These states are calculated without spin–orbit coupling, which would split Au 5d, Ba 5p and Pt 5d."], "structure": {"cell": {"a": 5.503, "c": 7.798}, "sites": [["Ba", "4i", 0, 0.5, 0.2415], ["Pt", "1a", 0, 0, 0], ["Au", "1d", 0.5, 0.5, 0.5]], "relaxed_in": "r²SCAN", "starting_structure": "a calculated one from the Alexandria database"}, "values": {"filled_shells": {"Ba 5p": {"electrons_per_atom": 6.0, "centre_eV": -14.56, "lower_mark_eV": -15.0, "upper_mark_eV": -14.2}, "Pt 5d": {"electrons_per_atom": 9.5, "centre_eV": -3.0, "lower_mark_eV": -3.1, "upper_mark_eV": -2.9}, "Au 5d": {"electrons_per_atom": 9.8, "centre_eV": -4.88, "lower_mark_eV": -4.9, "upper_mark_eV": -4.8}}, "states_at_the_fermi_level_per_eV_per_atom": 0.54, "mean_states_per_eV_per_atom_in_ranges_from_the_fermi_level": {"−1.5 to 0 eV": 0.56, "−0.3 to 0 eV": 0.42, "0 to 0.3 eV": 0.96, "0 to 1.5 eV": 1.27}, "shares_at_the_fermi_level_percent": {"Ba 5d": 81, "Pt 5d": 2, "Au 5d": 1, "the rest": 17}, "states_at_the_fermi_level_per_eV_per_atom_of_its_element": {"Ba 5d": 0.66, "Pt 5d": 0.049, "Au 5d": 0.017}}, "ground_state": {"method": "r²SCAN", "program": "our DFT code", "energy_above_hull_meV_per_atom": 36, "magnetic_order": "none"}, "notes_on_the_results": {"notes": ["Within 1.5 eV of the Fermi level the density of states, per eV and atom and averaged over about 0.1 eV, is highest (1.52) at +0.45 eV. Within 1.5 eV of the Fermi level it is lowest (0.041) at the lower end of that range."]}, "run_times": {"this_property": ["Our DFT code, r²SCAN single point with density of states, 2 runs (6 atoms, 245 k-points, 1,296-point k-mesh for the density of states): 63 to 70 s each on 4 vCPUs (Intel Xeon).", "Of these, the runs added for the analysis of the shells (methods run: r²SCAN) used 4.2 vCPU-minutes.", "Of these, the runs added for the analysis of the Fermi level (methods run: r²SCAN) used 4.7 vCPU-minutes.", "A calculation may also rest on runs that weren't added for it."]}}